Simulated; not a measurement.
{"formula": "Ba5RhAu2O", "space_group": "Cmc2_1", "property": "electric field gradients and quadrupole couplings", "method": {"name": "r²SCAN", "program": "dft", "known_error": "These runs use's own PAW data, which differ from the ground state's."}, "notes": ["The gradients are for atoms at rest. Vzz is the tensor's principal value of largest size. A coupling is the size of eQVzz/h, for the isotope's tabulated quadrupole moment Q (Stone, IAEA, INDC(NDS)-0833, 2021). A site's number counts its element's sites in the structure's order.", "Spin–orbit coupling is left out, which can move the gradients at and beside Au. In our tests it moved some heavy elements' by next to nothing, and Bi's in Bi₂Se₃ by over half."], "caution": "Some of these results are doubtful; see the notes after them.", "structure": {"cell": {"a": 4.517, "b": 19.558, "c": 13.894}, "sites": [["Ba", "4a", 0, 0.0051, 0], ["Ba", "4a", 0, 0.1546, 0.2457], ["Ba", "4a", 0, 0.1792, 0.6158], ["Ba", "4a", 0, 0.2104, 0.9121], ["Ba", "4a", 0, 0.4612, 0.2359], ["Rh", "4a", 0, 0.2991, 0.2674], ["Au", "4a", 0, 0.3722, 0.5613], ["Au", "4a", 0, 0.3899, 0.9163], ["O", "4a", 0, 0.05, 0.6527]], "relaxed_in": "r²SCAN", "starting_structure": "a calculated one from the Alexandria database"}, "values": {"sites": {"Ba1": {"Vzz_1e21_V_per_m2": -6.18, "asymmetry": 0.28, "isotope": "137Ba", "quadrupole_coupling_size_MHz": 35.3, "highest_NQR_line_MHz": 17.9}, "Ba2": {"Vzz_1e21_V_per_m2": 9.09, "asymmetry": 0.64, "isotope": "137Ba", "quadrupole_coupling_size_MHz": 51.9, "highest_NQR_line_MHz": 27.7}, "Ba3": {"Vzz_1e21_V_per_m2": -10.6, "asymmetry": 0.07, "isotope": "137Ba", "quadrupole_coupling_size_MHz": 60.5, "highest_NQR_line_MHz": 30.3}, "Ba4": {"Vzz_1e21_V_per_m2": 4.45, "asymmetry": 0.66, "isotope": "137Ba", "quadrupole_coupling_size_MHz": 25.4, "highest_NQR_line_MHz": 13.6}, "Ba5": {"Vzz_1e21_V_per_m2": -18.0, "asymmetry": 0.11, "isotope": "137Ba", "quadrupole_coupling_size_MHz": 103, "highest_NQR_line_MHz": 51.4}, "Rh": {"Vzz_1e21_V_per_m2": -3.14, "asymmetry": 0.82}, "Au1": {"Vzz_1e21_V_per_m2": 4.23, "asymmetry": 0.91, "Vzz_axis": "along a", "isotope": "197Au", "quadrupole_coupling_size_MHz": 56.0, "highest_NQR_line_MHz": 31.6}, "Au2": {"Vzz_1e21_V_per_m2": -16.8, "asymmetry": 0.7, "Vzz_axis": "at 81° to its shortest bond (to Ba)", "isotope": "197Au", "quadrupole_coupling_size_MHz": 223, "highest_NQR_line_MHz": 120}, "O": {"Vzz_1e21_V_per_m2": -1.12, "asymmetry": 0.5, "isotope": "17O", "quadrupole_coupling_size_MHz": 0.691, "highest_NQR_line_MHz": 0.199}}}, "ground_state": {"method": "r²SCAN", "program": "dft", "energy_above_hull_meV_per_atom": 36, "magnetic_order": "none"}, "notes_on_the_results": {"notes": ["At Au1, a coarser mesh of k-points changes the gradient by 6%.", "By Löwdin's projections in the DFT code, Au1's d orbitals hold 9.75 electrons, and dxy + dx²−y² − (dxz + dyz)/2 − dz² is +0.01, with z along the axis of Vzz; Au2's d orbitals hold 9.75 electrons, and dxy + dx²−y² − (dxz + dyz)/2 − dz² is −0.01, with z along the axis of Vzz. These counts move charge from anions to cations, so they compare only between sites with like neighbours, and to about 0.03 electron. A positive imbalance makes Vzz more positive, but uneven p orbitals, which aren't counted, often outweigh it.", "The gradient at Au1 and Au2 is less sure than the known error says. Those of linear gold(I) were 11 to 38% too small, and those of square-planar gold(III) up to 1.9 mm/s off, most of all where the measured one is near zero.", "At Ba1, Ba2, Ba3, Ba4, Ba5, Rh and O, a coarser mesh of k-points may change the gradient by up to a quarter, or by 0.04 × 10²¹ V/m² where it is small.", "Where the asymmetry is near 1, Vzz's sign and axis say little."]}, "run_times": {"this_property": ["r²SCAN single point with electric field gradients (18 atoms, 432 k-points): 2.2 min on 16 vCPUs (Intel Xeon).", "r²SCAN single point with electric field gradients on a coarser k-mesh as a check (18 atoms, 180 k-points): 3.0 min on 4 vCPUs (Intel Xeon).", "r²SCAN single point (18 atoms, 180 k-points): 74 s on 16 vCPUs (AMD EPYC).", "Together these used 67 vCPU-minutes."]}}